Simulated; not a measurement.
{"formula": "C15H15BrN2O3", "space_group": "P-1", "property": "Bader charges", "method": {"name": "r²SCAN+rVV10, with Bader's analysis of the density", "program": "our DFT code", "known_error": "In our tests on over 100 crystals, our DFT code's and VASP's mean charges of an element differed by 0.01 e in the median, and by about 0.3 e at most, in perchlorates, where our DFT code's match a calculation with all the electrons."}, "notes": ["Sites are numbered by element in the order of the structure's list, and are given only where an element's atoms differ by 0.05 e or more.", "A Bader charge is not an oxidation state: in a salt it's usually smaller, and in an alloy it also counts how the atoms share the space.", "Our own script averages the atoms' charges, and gives any maximum of the density on a bond between two like atoms of a non-metal or metalloid to those atoms.", "The remaining notes are on the crystal's structure and ground state.", "In a crystal of molecules, the gap in r²SCAN+rVV10 was typically 35 to 45% narrower than by G₀W₀ in our tests."], "values": {"mean_charges_e": {"C": 0.35, "H": 0.07, "O": -1.23, "N": -1.29, "Br": -0.07}, "charges_of_unlike_sites_e": {"C1": 1.55, "C2": 0.35, "C3": 0.35, "C4": -0.04, "C5": 0.01, "C6": 0.35, "C7": 1.96, "C8": 1.01, "C9": -0.04, "C10": -0.06, "C11": -0.04, "C12": -0.01, "C13": -0.14, "C14": -0.03, "C15": 0.0, "H1": 0.06, "H2": 0.04, "H3": 0.09, "H4": 0.09, "H5": 0.1, "H6": 0.11, "H7": 0.09, "H8": 0.05, "H9": 0.02, "H10": 0.03, "H11": 0.11, "H12": 0.09, "H13": 0.08, "H14": 0.07, "H15": 0.09}, "mean_basin_volumes_Å3": {"C": 9.1, "H": 6.1, "O": 17.6, "N": 10.8, "Br": 35.4}}, "structure": {"cell": {"a": 7.381, "b": 8.064, "c": 12.27, "alpha": 71.17, "beta": 87.22, "gamma": 79.39}, "sites": [["C", "2i", 0.0056, 0.2226, 0.1617], ["C", "2i", 0.0302, 0.1556, 0.2911], ["C", "2i", 0.1762, 0.7754, 0.5517], ["C", "2i", 0.208, 0.1467, 0.8293], ["C", "2i", 0.2006, 0.2486, 0.7138], ["C", "2i", 0.2446, 0.5767, 0.9732], ["C", "2i", 0.24, 0.6385, 0.7592], ["C", "2i", 0.2468, 0.6352, 0.1627], ["C", "2i", 0.2743, 0.7031, 0.0358], ["C", "2i", 0.2873, 0.742, 0.2357], ["C", "2i", 0.3032, 0.8721, -0.0113], ["C", "2i", 0.3159, 0.9757, 0.8673], ["C", "2i", 0.3089, 0.1813, 0.6367], ["C", "2i", 0.4274, 0.9136, 0.7881], ["C", "2i", 0.4246, 1.0164, 0.6727], ["H", "2i", 0.0226, 0.0133, 0.3234], ["H", "2i", 0.0658, 0.7608, 0.5013], ["H", "2i", 0.163, 0.1759, 0.315], ["H", "2i", 0.1126, 0.3784, 0.6851], ["H", "2i", 0.1266, 0.1973, 0.8916], ["H", "2i", 0.1609, 0.485, 0.0278], ["H", "2i", 0.2996, 0.6803, 0.5473], ["H", "2i", 0.2065, 0.8765, 0.207], ["H", "2i", 0.2065, 0.9107, 0.5159], ["H", "2i", 0.2566, 0.6745, 0.3249], ["H", "2i", 0.3008, 0.95, 0.0462], ["H", "2i", 0.3732, 0.4945, 0.9592], ["H", "2i", 0.4326, 0.7534, 0.229], ["H", "2i", 0.4898, 0.0331, 0.3883], ["H", "2i", 0.4826, 0.2154, 0.184], ["O", "2i", 0.1082, 0.1806, 0.0906], ["O", "2i", 0.1888, 0.4954, 0.206], ["O", "2i", 0.3879, 0.5449, 0.7555], ["N", "2i", 0.1237, 0.739, 0.6706], ["N", "2i", 0.1579, 0.6614, 0.8608], ["Br", "2i", 0.3009, 0.32, 0.4781]], "relaxed_in": "r²SCAN+rVV10", "starting_structure": "a measured one from the Crystallography Open Database"}, "ground_state": {"method": "r²SCAN+rVV10", "program": "our DFT code", "energy_above_hull_meV_per_atom": 231, "magnetic_order": "none"}, "notes_on_the_results": {"notes": ["The remaining notes are on the crystal's structure and ground state.", "Its volume ends 9% smaller than in the measured structure from which it began. The calculation leaves out thermal and zero-point expansion."]}, "run_times": {"this_property": ["Our DFT code, r²SCAN+rVV10 single point with Bader charges (72 atoms, 75 k-points): 45 s on 16 vCPUs (AMD EPYC)."]}}